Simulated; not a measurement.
{"formula": "BaPbHgO2I2", "space_group": "Cm", "property": "refractive index and optical absorption", "method": {"name": "r²SCAN+rVV10 by independent particles, moved to HSE06's gap, without excitons, local fields, phonons or spin–orbit coupling", "program": "dft", "known_error": "In our tests on 54 crystals with direct gaps over 1.2 eV, it missed the refractive index measured below the gap by 3% on average, while Abbe numbers were about a quarter too high, and absorption near the edge was often only half the measured."}, "notes": ["If p, d or f levels of Pb, Hg and I form a band edge, spin–orbit coupling mixes them, which can shrink the spread between polarisations.", "The onsets share the error of HSE06's gap. In our tests on ten halides of Tl or Pb, HSE06 without spin–orbit coupling missed the measured gap by 0.3 eV on average, either way.", "In our tests on five halides of Tl or Pb, HSE06's gap with the coupling was 0.4 to 1.0 eV narrower than the measured one.", "Coordinates of k are in the reciprocal axes of the conventional cell.", "The remaining notes are on the crystal's structure and ground state.", "The gap in r²SCAN+rVV10 is typically 20 to 30% too narrow, by our tests.", "With spin–orbit coupling a gap in r²SCAN+rVV10 is usually too narrow, so it needn't be nearer the real one than the gap without."], "caution": "Some of these results are doubtful; see the notes after them.", "values": {"refractive_index_at_long_wavelengths": 2.25, "electronic_permittivity": 5.06, "refractive_index_at_589_nm": 2.36, "refractive_index_at_589_nm_by_polarisation": {"at 46° from c": 2.31, "along b": 2.35, "at 12° from a": 2.42}, "birefringence_at_long_wavelengths": 0.095, "birefringence_at_589_nm": 0.107, "abbe_number": 15, "onset_of_direct_absorption_at_1_per_μm_eV": 3.46, "onset_above_band_gap_eV": 0.06, "onset_of_direct_absorption_at_10_per_μm_eV": 3.82, "direct_absorption_at_589_nm_per_μm": 0, "efficiency_of_an_ideal_solar_cell_0.5_μm_thick_by_direct_absorption_percent": 1.3}, "structure": {"cell": {"a": 12.28, "b": 4.249, "c": 8.743, "beta": 123.39}, "sites": [["Ba", "2a", 0, 0, 0], ["Pb", "2a", 0.3866, 0, 0.562], ["Hg", "2a", 0.1844, 0, 0.7523], ["O", "2a", 0.0004, 0, 0.6968], ["O", "2a", 0.3706, 0, 0.8128], ["I", "2a", 0.6148, 0, 0.4078], ["I", "2a", 0.7647, 0, 0.1084]], "relaxed_in": "r²SCAN+rVV10", "starting_structure": "a calculated one from the Open Quantum Materials Database"}, "ground_state": {"method": "r²SCAN+rVV10", "program": "dft", "energy_above_hull_meV_per_atom": 1, "magnetic_order": "none"}, "notes_on_the_results": {"notes": ["Every transition is moved up by 0.61 eV, which makes the least direct gap 3.45 eV, as in HSE06. The band gap in HSE06 is 3.40 eV, and without phonons nothing is absorbed between the two.", "The transition across r²SCAN+rVV10's least direct gap, at the zone-boundary point k = (0, 0, 0.5), is allowed: its Kane energy 2|p|²/m is 1.40 eV, as a mean over polarisations.", "Some polarisation reaches 1 per μm at 3.45 eV, and at 3.71 eV all of them do, a spread of 0.26 eV. The first polarisation lies nearly perpendicular to the ab plane and the last at 8° from a, 89° apart.", "Up to 10 eV, the mean ε₂, smoothed by 0.1 eV, has a peak of 8.1 at 7.0 eV.", "Spin–orbit coupling, which is left out, narrows the least direct gap by 0.33 eV, and may move the onsets by as much. A solar cell's efficiency could be far from this one."]}, "run_times": {"this_property": ["HSE06 single point with band energies (7 atoms, 60 k-points, bands at 8 k-points): 52 s on 16 vCPUs (Intel Xeon).", "r²SCAN+rVV10 single point with independent-particle optics (7 atoms, 108 k-points, 85 bands, k·p interpolation between the k-points): 92 s on 4 vCPUs (Intel Xeon).", "r²SCAN+rVV10 single point with independent-particle optics (7 atoms, 108 k-points, 1 k-point for the optics, 21 empty bands): 72 s on 4 vCPUs (Intel Xeon).", "Together these used 25 vCPU-minutes."]}}